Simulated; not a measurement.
{"formula": "Ba2PmUO6", "space_group": "Fm-3m", "property": "refractive index and optical absorption", "method": {"name": "r²SCAN+U by independent particles, moved to HSE06's gap, without excitons, local fields, phonons or spin–orbit coupling", "program": "our DFT code", "known_error": "We have no test on magnets or with 4f electrons held in the core, and in our tests on 54 other crystals with direct gaps over 1.2 eV, it missed the refractive index measured below the gap by 3% on average."}, "notes": ["Spin–orbit coupling, which is left out, splits a partly filled f shell, and may change the gap and this spectrum markedly.", "The onsets share the error of HSE06's gap. We have no test on such magnets, and in our tests on four magnetic dioxides of actinides HSE06 missed the measured gap by 0.3 eV on average.", "The remaining notes are on the crystal's structure and ground state.", "Pm is calculated as trivalent, with its 4f electrons held in the core, so their moment and levels are left out. Its PAW file is pslibrary's, regenerated with an added f projector that was set by agreement with VASP.", "The ground state's moments on uranium are the spins alone, without the orbital moments that spin–orbit coupling brings. The real moments on uranium, and their order, may be quite different, or they may vanish.", "The ground state's band edges weren't searched for again with spin–orbit coupling, so its gap with that may be too wide. VASP's runs for spin–orbit coupling didn't start from the ground state's filling of the orbitals, and with a U they may have ended in others.", "In our tests on UO₂, CeO₂ and CeF₃, the gap in r²SCAN+U was about 1 to 3 eV too narrow (against the measured gaps in Chen and Kaltsoyannis, J. Phys. Chem. C 126, 11426, 2022; Lukens et al., Chemical Science, 2023; and Itoh et al., Journal of Luminescence, 2009).", "With spin–orbit coupling a gap in r²SCAN+U is usually too narrow, so it needn't be nearer the real one than the gap without.", "The ground state's values with spin–orbit coupling are our DFT code's without it, plus the changes that VASP finds in r²SCAN+U, since our DFT code can't add it with our PAW files that hold 4f electrons in the core.", "r²SCAN+U can choose the wrong magnetic order, or give one to a crystal that really has none."], "values": {"refractive_index_at_long_wavelengths": 1.98, "electronic_permittivity": 3.9, "refractive_index_at_589_nm": 2.01, "abbe_number": 36, "onset_of_direct_absorption_at_1_per_μm_eV": 5.45, "onset_above_band_gap_eV": 1.47, "onset_of_direct_absorption_at_10_per_μm_eV": 5.9, "direct_absorption_at_589_nm_per_μm": 0, "efficiency_of_an_ideal_solar_cell_0.5_μm_thick_by_direct_absorption_percent": 0.0}, "structure": {"cell": {"a": 8.891}, "sites": [["Ba", "8c", 0.25, 0.25, 0.25], ["Pm", "4a", 0, 0, 0], ["U", "4b", 0.5, 0.5, 0.5], ["O", "24e", 0.259, 0, 0]], "relaxed_in": "r²SCAN+U (U = 1 eV on uranium)", "starting_structure": "a calculated one from the Alexandria database"}, "ground_state": {"method": "r²SCAN+U", "program": "our DFT code", "energy_above_hull_meV_per_atom": 0, "magnetic_order_without_4f_moments": "antiferromagnetic"}, "notes_on_the_results": {"notes": ["Every transition is moved up by 1.17 eV, which makes the least direct gap 3.99 eV, as in HSE06. That is also its band gap, to within 0.02 eV.", "The transition across r²SCAN+U's least direct gap is forbidden or nearly so: its Kane energy 2|p|²/m is under 0.01 eV. The first transition at that point whose mean Kane energy is 1 eV or more lies 2.09 eV higher.", "Direct absorption that is under 1 per μm, but can still matter in a thick piece, begins at the least direct gap of 3.99 eV.", "Up to 11 eV, the mean ε₂, smoothed by 0.1 eV, has peaks of 3.9 at 6.2 eV and 8.4 at 8.2 eV.", "In a magnet one shift for all transitions is crude, and those within an ion's own shell, which colour many such crystals, are missing. With uranium, spin–orbit coupling could lower the edge by anything from almost nothing to about 1.2 eV, and no value from this spectrum is corrected for that. If p, d or f levels of uranium form a band edge, spin–orbit coupling mixes them, which can brighten a weak or forbidden transition, though not one that parity forbids. The 4f electrons of Pm are held in the core, so every transition from or to them is missing, and the real crystal can absorb light below these onsets. r²SCAN+U misplaces the f levels of uranium, so the transitions from or to them are unreliable."]}, "run_times": {"this_property": ["Our DFT code, HSE06 single point with band energies, 2 runs (20 atoms, 25 k-points, bands at 4 k-points, spin-polarised): 4.4 to 4.8 min each on 16 vCPUs (Intel Xeon).", "Our DFT code, PBEsol+U single point, 2 runs (20 atoms, 16 k-points, spin-polarised): 15 to 22 s each on 4 vCPUs (Intel Xeon).", "Our DFT code, PBEsol+U search for the lowest filling of the orbitals (20 atoms, 16 k-points, spin-polarised, light settings): 58 s on 4 vCPUs (Intel Xeon).", "Our DFT code, r²SCAN+U single point with independent-particle optics, 2 runs (20 atoms, 108 k-points, spin-polarised): 23 s (1 k-point for the optics, 89 empty bands) and 11 min (125 empty bands, k·p interpolation between the k-points) on 16 vCPUs (Intel Xeon).", "Together these used 5.7 vCPU-hours."]}}